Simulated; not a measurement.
{"formula": "Sr2SnS4", "space_group": "Ama2", "property": "vacancy", "of": {"defect": "Sn vacancy", "ends_as": "S on Sn's site beside a vacancy of S", "charge": 0}, "method": {"name": "r²SCAN+rVV10 supercell, relaxed in a fixed cell", "program": "dft", "known_error": "In 25 pure metals the vacancy's energy was 0.3 eV from the measured one on average and up to 1.1 eV off, and five vacancies other than O's in compounds with a gap were 0.2 to 1.1 eV too low; no alloy or metallic compound was checked, and of magnetic compounds only two oxides, whose O vacancies were 0.3 and 0.9 eV too high."}, "notes": ["It is in a supercell of 84 atoms that repeats every 10.3 Å.", "In the compound the chemical potential of Sn is at most its element's, and wherever it is lower, the vacancy costs less by as much.", "Only the neutral defect was calculated, though in a crystal with a gap a charged one may cost less.", "The values leave out spin–orbit coupling.", "The remaining notes are on the crystal's structure and ground state.", "The gap in r²SCAN+rVV10 is typically 20 to 30% too narrow, by our tests."], "caution": "Some of these results are doubtful; see the notes after them.", "values": {"formation_energy_with_its_atom_put_in_its_element_eV": 3.53, "element_as": "grey Sn (space group Fd-3m)", "change_of_net_moment_muB": 0.0}, "structure": {"cell": {"a": 9.981, "b": 10.312, "c": 7.269}, "sites": [["Sr", "4a", 0, 0, 0], ["Sr", "4b", 0.25, 0.1912, 0.4607], ["Sn", "4b", 0.25, 0.2773, 0.9725], ["S", "4b", 0.25, 0.0701, 0.8145], ["S", "4b", 0.25, 0.4396, 0.7378], ["S", "8c", 0.0546, 0.2742, 0.1646]], "relaxed_in": "r²SCAN+rVV10", "starting_structure": "a measured one from the Crystallography Open Database"}, "ground_state": {"method": "r²SCAN+rVV10", "program": "dft", "energy_above_hull_meV_per_atom": 20, "magnetic_order": "none"}, "notes_on_the_results": {"notes": ["With no atom moved, it would take 7.97 eV in a run without spin, and perhaps far less with spin.", "Relaxing moves the nearest atoms: 4 S by between 2.11 Å inwards and 0.95 Å outwards. One S atom moves into the empty site and leaves its own, so the defect is an antisite beside a vacancy of S. The distances that shorten by 0.4 Å or more, to under 3.6 Å, are 1 S–S from 3.90 to 2.09 Å, 1 S–S from 4.04 to 2.11 Å, 1 S–Sn from 3.91 to 2.63 Å, 1 S–Sr from 4.05 to 3.36 Å, 2 S–S from 3.78 to 3.32 Å and 1 S–S from 4.04 to 3.47 Å.", "The crystal's gap in r²SCAN+rVV10 is 3.03 eV, and the vacancy leaves 2.0 electrons in it, about 0.4 eV above the valence band, and 2.0 electrons in it, about 0.9 eV above the valence band. Further filled levels lie up to about 0.2 eV above the valence band.", "A learned potential (PET-OMat) gave DFT its first guess. It also pushed the atoms around this vacancy to look for other minima, and the lowest that it reached in that way led DFT to the form that counts. Such a search can miss a still lower one. Nine further starting structures for DFT had a new bond or two between the vacancy's anions, or one anion moved into the empty site. Those gave no clearly lower form. Also relaxed: the same site from a starting structure with an anion in the empty site, 0.10 eV higher (its largest move is S's 2.21 Å, its shortest new contact is S–S at 2.10 Å and its highest filled level lies about 0.9 eV above the valence band); the same site from a starting structure with bonded anions, 0.33 eV higher (its largest move is Sr's 1.12 Å, its shortest new contact is S–S at 2.09 Å and its highest filled level lies about 1.0 eV above the valence band); the same site from a starting structure with bonded anions, 0.49 eV higher (its largest move is S's 2.20 Å, its shortest new contact is S–S at 2.08 Å and its highest filled level lies about 0.8 eV above the valence band); the same site from a starting structure with an anion in the empty site, 0.55 eV higher; the same site from its first guess, 0.58 eV higher; the same site from a starting structure with bonded anions, 0.64 eV higher; the same site from a starting structure with bonded anions, 0.81 eV higher; the same site from a starting structure with bonded anions, 0.91 eV higher; the same site from the undistorted crystal, 2.12 eV higher."]}, "run_times": {"this_property": ["The learned potential PET-OMat, relaxations of a supercell with a vacancy (83 atoms, 1 defect position): 70 s on 16 vCPUs (AMD EPYC).", "r²SCAN+rVV10 relaxation in a fixed cell, 14 runs (3 k-points): from 34 s (84 atoms, 6 steps) to 2.0 min (83 atoms, 15 steps) on 16 vCPUs (Intel Xeon), summing to 17 min.", "r²SCAN+rVV10 single point, 28 runs (83 atoms): from 24 s (3 k-points) to 1.9 min (3 k-points, spin-polarised) on 16 vCPUs (Intel Xeon), summing to 22 min.", "r²SCAN+rVV10 single point, 2 runs (14 atoms): 10 s (18 k-points) and 39 s (72 k-points) on 4 vCPUs (Intel Xeon).", "Together these used 11 vCPU-hours.", "Its runs, timed or not, include those on the perfect crystal, but not any shared ones behind its element's energy."]}}